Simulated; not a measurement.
{"formula": "NH4Eu(SO4)2", "space_group": "P2_1/c", "property": "refractive index and optical absorption", "method": {"name": "r²SCAN+rVV10 by independent particles, moved to HSE06's gap, without excitons, local fields, phonons or spin–orbit coupling", "program": "dft", "known_error": "We have no test on magnets, and in our tests on 54 other crystals with direct gaps over 1.2 eV, it missed the refractive index measured below the gap by 3% on average."}, "notes": ["Spin–orbit coupling, which is left out, splits a partly filled f shell, and may change the gap and this spectrum markedly.", "The onsets share the error of HSE06's gap. We have no test on trivalent europium, whose empty 4f level may set the gap, and in our tests on three chalcogenides of divalent europium, whose gaps start from 4f levels, HSE06 was 1 to 1.5 eV narrower than the measured gap.", "The remaining notes are on the crystal's structure and ground state.", "r²SCAN puts Eu's filled 4f levels too high, which narrows the gap of a compound of divalent Eu or closes it, and its volume can be 5% too small. It also binds trivalent Eu too weakly, by about 0.6 eV for each Eu atom beyond its usual error, in our test against measurement.", "Beside the open 4f shell of trivalent Ce, Eu or Yb, the gap in r²SCAN+rVV10 usually opens at the 4f levels, and was 4 to 8 times too narrow in our tests on five oxides.", "r²SCAN+rVV10 can choose the wrong magnetic order, or give one to a crystal that really has none."], "caution": "Some of these results are doubtful; see the notes after them.", "values": {"refractive_index_at_long_wavelengths": 1.71, "electronic_permittivity": 2.91, "refractive_index_at_589_nm": 1.77, "refractive_index_at_589_nm_by_polarisation": {"at 28° from a": 1.71, "along b": 1.72, "at 30° from c": 1.88}, "birefringence_at_long_wavelengths": 0.118, "birefringence_at_589_nm": 0.173, "abbe_number": 7.9, "onset_of_direct_absorption_at_1_per_μm_eV": 2.84, "onset_above_band_gap_eV": 0.02, "onset_of_direct_absorption_at_10_per_μm_eV": 2.92, "direct_absorption_at_589_nm_per_μm": 0, "efficiency_of_an_ideal_solar_cell_0.5_μm_thick_by_direct_absorption_percent": 6.4}, "measured": ["Measured on NH4Eu(SO4)2 (phase not stated): refractive index 1.621 (at 589 nm, middle principal value).", "Measured on NH4Eu(SO4)2 (phase not stated): refractive index 1.629 (at 589 nm, greatest principal value).", "Measured on NH4Eu(SO4)2 (phase not stated): refractive index 1.602 (at 589 nm, least principal value)."], "structure": {"cell": {"a": 8.694, "b": 7.09, "c": 10.661, "beta": 91.76}, "sites": [["N", "4e", 0.0695, 0.1483, 0.3408], ["H", "4e", 0.0174, 0.6018, 0.1047], ["H", "4e", 0.0322, 0.138, 0.2487], ["H", "4e", 0.0927, 0.2133, 0.8631], ["H", "4e", 0.1653, 0.0667, 0.3549], ["Eu", "4e", 0.4458, 0.6719, 0.6519], ["S", "4e", 0.2317, 0.6655, 0.4165], ["S", "4e", 0.3212, 0.1681, 0.6117], ["O", "4e", 0.1031, 0.5467, 0.3777], ["O", "4e", 0.1556, 0.1537, 0.6067], ["O", "4e", 0.2078, 0.7383, 0.0382], ["O", "4e", 0.2658, 0.6918, 0.8195], ["O", "4e", 0.3716, 0.1619, 0.188], ["O", "4e", 0.3728, 0.549, 0.4449], ["O", "4e", 0.3857, 0.1697, 0.4857], ["O", "4e", 0.3968, 0.01, 0.6854]], "relaxed_in": "r²SCAN+rVV10", "starting_structure": "a measured one from the Crystallography Open Database"}, "ground_state": {"method": "r²SCAN+rVV10", "program": "dft", "energy_above_hull_meV_per_atom": 0, "magnetic_order": "ferromagnetic", "kind_of_order_is_decided_in_this_method": false}, "notes_on_the_results": {"notes": ["Every transition is moved up by 2.29 eV, which makes the least direct gap 2.84 eV, as in HSE06. That is also its band gap, to within 0.02 eV.", "The transition across r²SCAN+rVV10's least direct gap, at Γ, is forbidden or nearly so: its Kane energy 2|p|²/m is under 0.01 eV. No transition at that point up to 3.0 eV higher has a mean Kane energy of 1 eV. But absorption is strong just above that gap, so the transition across the least direct gap doesn't describe the edge.", "The polarisations' onsets lie close together: their spread, from where one reaches 1 per μm to where all do, is 0.03 eV.", "Up to 10 eV, the mean ε₂, smoothed by 0.1 eV, has peaks of 1.7 at 3.1 eV, 0.66 at 4.1 eV, 0.16 at 5.1 eV and 0.26 at 8.2 eV.", "Sunlight (AM1.5G) offers 2.9 mA/cm² above the band gap of 2.82 eV, of which a film 500 nm thick on a mirror, with no reflection at its front, absorbs 2.8. With only the radiative loss of a perfect absorber with that gap, a film's efficiency would be 6.4%. That is as uncertain as the absorption near the edge.", "The shift exceeds the gap that it corrects, so the strength of the absorption near the edge is uncertain. Where that absorption is strong, the index is uncertain too, even at long wavelengths. In a magnet one shift for all transitions is crude, and those within an ion's own shell, which colour many such crystals, are missing. Local fields would lower the index and the absorption most for light polarised perpendicular to its layers. In our tests on four layered semiconductors, that index less the one within the layers was 0.2 to 0.6 too high, so a large birefringence may be half the real one, and a small one many times too small or of the wrong sign. r²SCAN+rVV10 misplaces the f levels of Eu, so the transitions from or to them are unreliable.", "The remaining notes are on the crystal's structure and ground state.", "Its Eu has a moment of about 6 μB, which marks it as trivalent, or nearly so. The real trivalent ion has no moment in its ground state, since its orbital moment, which is left out here, cancels its spin. r²SCAN+rVV10 also puts its one empty majority-spin 4f level at or just above the Fermi level, which closes any real gap or makes it far too narrow.", "The magnetic order is undecided, since the lowest states are too close to rank with confidence."]}, "run_times": {"this_property": ["HSE06 single point with band energies (64 atoms, 12 k-points, bands at 7 k-points, spin-polarised): 2.0 min on 32 vCPUs (AMD EPYC).", "r²SCAN+rVV10 single point with independent-particle optics (64 atoms, 72 k-points, 36-point k-mesh for the optics, 389 bands, k·p interpolation between the k-points, spin-polarised): 3.5 min on 16 vCPUs (AMD EPYC).", "r²SCAN+rVV10 single point with independent-particle optics (64 atoms, 72 k-points, 1 k-point for the optics, 125 empty bands, spin-polarised): 5.4 min on 16 vCPUs (AMD EPYC).", "Together these used 3.4 vCPU-hours."]}}